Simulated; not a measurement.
{"material": "amorphous Ti₅₃Ga₃₀Si₁₇ oxide", "family": "optical oxide films and glasses", "design": {"base": "Ti", "second": "Si", "second_percent": 17, "third": "Ga", "third_percent": 30, "fourth": null, "fourth_percent": 0}, "nominal_atomic_percent": {"Ga": 10.53, "O": 64.91, "Si": 5.96, "Ti": 18.6}, "method": "One cell of this glass, which learned potentials quenched from the melt and DFT then relaxed. One cell's values scatter about the glass's. Springs kept the hot anions from pairing. So fast a quench leaves more disorder than a real glass has, and the composition may really crystallise or unmix. VASP then calculated the cells in r²SCAN+rVV10 at one k-point, without spin. A learned potential proposes how the ions follow a strain or a field, and directions in which it slides are pinned. That can leave one cell's modulus a fifth too high. The moduli are Voigt's averages, an upper bound. Neighbours are counted within 1.32 times the cation's usual distance to its three nearest anions, and their means are over the cations. The mean bond length averages each kind of bond's median. The formation energy is from the elements' crystals and molecules, with no correction. The electrons' responses are plain r²SCAN's. The spectrum is of independent electrons on a finer mesh, with the empty bands raised by HSE06's shift. Tauc's line is fitted where α is 30,000 to 200,000 per cm, and no gap is given where it ends well below the cells' lowest transitions. The index is at 633 nm, from ε∞ in a finite field, with that spectrum's dispersion.", "check_against_measurements": {"summary": "Against measurements on dense films and bulk glasses of oxides and oxynitrides, this method's mean error, and its root-mean-square error in a change, were: density 1% low and 5% (45 cases); Young's modulus 18% low and 21% (29 cases); index 1% high and 3% (34 cases); dielectric constant κ 3% low and 37% (76 cases); Tauc gap 13% low and 23% (31 cases, and 1 with no value). Over amorphous materials of all sorts, they were 1% high and 2% for 50 bond lengths, and 1% high and 13% for 53 coordination numbers. No formation energy or thermal conductivity was compared.", "properties": {"density": {"bar": "met", "least_change_taken_as_resolved": "12%"}, "Young's modulus": {"bar": "missed, with an error in a change of 21% (23% among films), against a bar of 11% and 64% for predicting no change", "least_change_taken_as_resolved": "26%"}, "refractive index": {"bar": "missed, with an error in a change of 4.1% among films, against a bar of 3.5% and 19% for predicting no change", "least_change_taken_as_resolved": "7%"}, "dielectric constant κ": {"bar": "missed, with an error in a change of 37% (45% among films), against a bar of 15% and 90% for predicting no change", "least_change_taken_as_resolved": "57%"}, "Tauc gap": {"bar": "missed, with an error in a change of 23%, against a bar of 9% and 39% for predicting no change", "least_change_taken_as_resolved": "26%"}, "mean bond length": {"bar": "missed, with an error in a change of 2.7% among films, against a bar of 2% and 22% for predicting no change", "least_change_taken_as_resolved": "4%"}, "mean coordination number": {"bar": "missed, with an error in a change of 13% (15% among films), against a bar of 10% and 69% for predicting no change", "least_change_taken_as_resolved": "17%"}}}, "atoms_in_the_cell": {"Ga": 10, "O": 63, "Si": 6, "Ti": 18}, "density_g_per_cm3": 3.977, "youngs_modulus_gpa": 103.853, "mean_coordination": 5.029, "mean_bond_length_angstrom": 1.882, "formation_energy_ev_per_atom": -2.869, "static_dielectric_constant": 18.712, "refractive_index": 2.08, "tauc_gap_ev": 4.127, "bulk_modulus_gpa": 89.26, "shear_modulus_gpa": 39.757, "electronic_dielectric_constant": 4.133, "hse06_gap_between_levels_at_gamma_ev": 4.229, "failures": [], "structure_from_the_learned_potential": {"cubic_cell_side_angstrom": 10.452, "positions_angstrom": {"Ga": [[8.065, 5.766, 9.165], [4.296, 7.494, 5.448], [9.439, 2.035, 1.623], [5.356, 0.861, 1.14], [9.368, 6.708, 1.673], [2.132, 6.091, 6.773], [4.151, 1.022, 6.575], [4.224, 3.344, 2.721], [0.108, 4.229, 0.278], [1.454, 3.655, 3.215]], "O": [[1.769, 3.682, 10.015], [8.515, 1.245, 8.104], [5.314, 8.145, 6.903], [1.998, 10.093, 3.054], [2.659, 2.245, 3.066], [4.835, 9.505, 2.168], [10.16, 8.366, 1.612], [2.35, 7.69, 2.206], [7.484, 6.588, 7.682], [5.903, 7.186, 1.302], [6.728, 4.746, 10.087], [5.805, 1.078, 5.648], [5.121, 3.35, 7.17], [6.951, 10.13, 3.599], [9.452, 2.631, 10.309], [1.081, 1.622, 4.942], [7.677, 9.122, 1.439], [5.085, 4.181, 1.331], [2.61, 4.917, 2.512], [2.71, 2.009, 7.298], [5.368, 7.245, 9.387], [8.303, 7.163, 10.385], [10.209, 9.797, 7.26], [7.449, 3.483, 8.042], [7.823, 8.652, 6.02], [8.328, 1.057, 5.404], [4.302, 3.739, 4.466], [2.526, 8.002, 5.005], [0.455, 6.463, 6.188], [2.714, 7.37, 7.958], [10.295, 9.199, 4.535], [9.67, 4.874, 9.089], [0.421, 2.045, 8.094], [8.721, 4.963, 1.363], [6.041, 1.275, 8.062], [1.888, 4.343, 7.321], [6.769, 4.822, 3.059], [3.838, 10.12, 7.942], [3.418, 0.385, 5.03], [4.076, 2.152, 9.433], [9.067, 10.185, 10.113], [0.347, 6.585, 3.554], [0.936, 4.301, 4.822], [5.293, 7.813, 4.015], [0.652, 5.935, 0.965], [0.23, 3.313, 1.985], [3.261, 6.222, 0.396], [7.15, 9.067, 8.521], [9.726, 3.433, 6.596], [4.389, 4.624, 9.144], [1.344, 0.252, 9.66], [3.315, 9.036, 10.18], [5.383, 1.802, 2.732], [6.423, 5.917, 5.325], [3.847, 5.824, 6.04], [7.857, 2.454, 2.483], [8.906, 5.267, 4.717], [7.891, 7.132, 3.218], [5.918, 10.016, 10.361], [9.745, 0.371, 2.127], [6.553, 2.014, 0.023], [6.9, 3.238, 5.214], [3.46, 0.748, 0.924]], "Si": [[10.445, 5.672, 4.88], [9.229, 9.617, 1.221], [7.504, 5.801, 4.136], [2.299, 0.94, 4.065], [6.954, 8.03, 7.24], [2.151, 6.175, 1.57]], "Ti": [[1.021, 2.834, 6.406], [10.237, 0.392, 8.7], [6.751, 8.189, 10.427], [6.783, 1.372, 3.993], [5.289, 4.447, 5.701], [9.299, 3.167, 8.357], [4.032, 8.306, 8.537], [3.198, 9.411, 1.604], [7.187, 3.972, 1.55], [5.753, 3.205, 9.028], [2.898, 3.504, 8.706], [7.139, 0.472, 9.212], [3.095, 0.47, 9.519], [4.957, 5.743, 0.174], [9.163, 9.85, 5.743], [7.166, 2.113, 6.589], [1.263, 8.301, 3.812], [6.428, 8.435, 2.888]]}}, "structure_relaxed_by_dft": {"cubic_cell_side_angstrom": 10.453, "positions_angstrom": {"Ga": [[8.086, 5.809, 9.115], [4.334, 7.441, 5.454], [9.431, 2.04, 1.615], [5.274, 0.909, 1.014], [9.527, 6.688, 1.966], [2.126, 6.036, 6.801], [4.31, 1.174, 6.718], [4.225, 3.349, 2.68], [0.114, 4.28, 0.28], [1.448, 3.659, 3.222]], "O": [[1.782, 3.732, 9.992], [8.489, 1.24, 8.078], [5.304, 8.12, 6.905], [2.086, 10.094, 3.185], [2.656, 2.248, 3.128], [4.825, 9.502, 2.073], [10.137, 8.366, 1.571], [2.355, 7.69, 2.243], [7.508, 6.589, 7.598], [5.946, 7.142, 1.29], [6.797, 4.761, 10.095], [5.922, 1.081, 5.577], [4.849, 3.211, 7.144], [6.964, 10.122, 3.549], [9.392, 2.687, 10.317], [1.087, 1.583, 5.043], [7.631, 9.141, 1.399], [5.145, 4.175, 1.311], [2.659, 4.91, 2.561], [2.696, 1.801, 7.709], [5.391, 7.239, 9.374], [8.284, 7.245, 10.254], [10.167, 9.798, 7.177], [7.387, 3.485, 7.998], [7.782, 8.685, 5.962], [8.42, 1.087, 5.294], [4.383, 3.71, 4.437], [2.541, 7.995, 5.079], [0.446, 6.422, 6.226], [2.719, 7.291, 8.001], [10.297, 9.155, 4.484], [9.679, 4.877, 9.065], [0.338, 2.047, 8.127], [8.776, 5.059, 1.402], [6.032, 1.298, 7.98], [1.931, 4.215, 7.259], [6.784, 4.858, 3.076], [3.907, 10.088, 7.96], [3.492, 0.575, 5.186], [4.176, 2.198, 9.578], [9.027, 10.19, 10.082], [0.294, 6.578, 3.577], [0.853, 4.268, 4.822], [5.238, 7.833, 3.97], [0.722, 5.937, 1.012], [0.258, 3.298, 1.955], [3.332, 6.199, 0.429], [7.141, 9.074, 8.476], [9.635, 3.401, 6.592], [4.475, 4.64, 9.111], [1.289, 0.16, 9.594], [3.264, 8.999, 10.168], [5.354, 1.765, 2.664], [6.316, 5.95, 5.329], [3.811, 5.772, 6.022], [7.851, 2.503, 2.471], [8.844, 5.314, 4.794], [7.874, 7.174, 3.28], [5.851, 10.029, 10.264], [9.712, 0.362, 2.1], [6.614, 1.979, 10.414], [6.92, 3.331, 5.303], [3.356, 0.75, 0.859]], "Si": [[10.399, 5.656, 4.917], [9.191, 9.605, 1.189], [7.448, 5.844, 4.188], [2.352, 0.967, 4.171], [6.944, 8.033, 7.197], [2.226, 6.172, 1.591]], "Ti": [[0.9, 2.812, 6.461], [10.2, 0.337, 8.658], [6.781, 8.197, 10.369], [6.777, 1.352, 3.907], [5.244, 4.407, 5.743], [9.229, 3.16, 8.406], [4.014, 8.287, 8.576], [3.175, 9.444, 1.541], [7.235, 4.05, 1.563], [5.768, 3.197, 9.038], [2.962, 3.504, 8.736], [7.111, 0.465, 9.176], [3.028, 0.549, 9.363], [5.045, 5.771, 0.188], [9.151, 9.842, 5.655], [7.277, 2.076, 6.506], [1.343, 8.331, 3.851], [6.382, 8.432, 2.839]]}}, "run_times": ["melt and quench on the learned potential PET-MAD-S 1.6, 6 runs (97 to 102 atoms): 7,853 to 9,156 s each on 4 vCPUs (AMD EPYC).", "r²SCAN+rVV10 relaxation in VASP, 6 runs (97 to 102 atoms): 1,297 to 14,133 s each on 16 vCPUs (AMD EPYC, Intel Xeon).", "r²SCAN response to a field in VASP, 4 runs (97 atoms): 868 to 3,243 s each on 16 vCPUs (AMD EPYC, Intel Xeon).", "r²SCAN+rVV10 force constants in VASP, 4 runs (97 atoms): 942 to 3,166 s each on 16 vCPUs (AMD EPYC, Intel Xeon).", "r²SCAN+rVV10 elastic constants in VASP, 6 runs (97 to 102 atoms): 1,607 to 4,580 s each on 16 vCPUs (AMD EPYC, Intel Xeon).", "HSE06 levels in VASP, 4 runs (97 atoms): 198 to 280 s each on 16 vCPUs (AMD EPYC, Intel Xeon).", "r²SCAN optical spectrum in VASP, 4 runs (97 atoms): 599 to 902 s each on 16 vCPUs (AMD EPYC)."]}